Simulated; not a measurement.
{"formula": "Cs5FeO4", "space_group": "P2_1/c", "property": "Bader charges", "method": {"name": "r²SCAN+U+rVV10 (U = 2.5 eV on Fe), with Bader's analysis of the density", "program": "our DFT code", "known_error": "In our tests on over 100 crystals, our DFT code's and VASP's mean charges of an element differed by 0.01 e in the median, and by about 0.3 e at most, in perchlorates, where our DFT code's match a calculation with all the electrons."}, "notes": ["A Bader charge is not an oxidation state: in a salt it's usually smaller, and in an alloy it also counts how the atoms share the space.", "Our own script averages the atoms' charges, and gives any maximum of the density on a bond between two like atoms of a non-metal or metalloid to those atoms.", "The remaining notes are on the crystal's structure and ground state.", "In our tests on oxides, the gap in r²SCAN with a U missed measured ones by 0.5 eV on average, and was about as often too wide as too narrow.", "r²SCAN+U+rVV10 can choose the wrong magnetic order, or give one to a crystal that really has none."], "structure": {"cell": {"a": 8.736, "b": 10.64, "c": 11.118, "beta": 97.4}, "sites": [["Cs", "4e", 0.036, 0.1689, 0.0334], ["Cs", "4e", 0.1124, 0.0065, 0.3605], ["Cs", "4e", 0.2732, 0.6475, 0.2379], ["Cs", "4e", 0.3926, 0.5348, 0.6376], ["Cs", "4e", 0.4432, 0.1906, 0.5241], ["Fe", "4e", 0.2199, 0.1701, 0.7694], ["O", "4e", 0.0202, 0.2326, 0.7854], ["O", "4e", 0.2048, 0.0766, 0.6206], ["O", "4e", 0.2888, 0.0637, 0.9054], ["O", "4e", 0.363, 0.1969, 0.258]], "relaxed_in": "r²SCAN+U+rVV10 (U = 2.5 eV on Fe)", "starting_structure": "a calculated one from the Materials Project"}, "values": {"mean_charges_e": {"Cs": 0.77, "Fe": 1.67, "O": -1.38}, "mean_basin_volumes_Å3": {"Cs": 35.0, "Fe": 9.8, "O": 17.7}}, "ground_state": {"method": "r²SCAN+U+rVV10", "program": "our DFT code", "energy_above_hull_meV_per_atom": 0, "magnetic_order": "antiferromagnetic"}, "run_times": {"this_property": ["Our DFT code, r²SCAN+U+rVV10 single point with Bader charges (80 atoms, 24 k-points, spin-polarised): 3.4 min on 32 vCPUs (AMD EPYC)."]}}